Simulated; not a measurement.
{"series": "Ions by the loss of OMe from W(OMe)ₙ, in the gas", "what_changes": "the number of OMe ligands, n", "about": "These values are gathered from the members' own records, and the series may have further members that aren't given here. A pair of members is compared in the methods that have both. The methods disagree on it if two put it in opposite orders, each by more than any stated margin, and it's otherwise too close to tell if one is within that margin. Signs are counted likewise. A percentage is null where the mean size is within the margin. Agreement between methods doesn't show that they're right.", "quantities": [{"quantity": "the threshold at 0 K of dissociative attachment, with the electron on what is lost, in eV", "methods_and_checks": ["A threshold is the least energy that an electron has to bring for the parts at rest, with no barrier or resonance calculated, and a negative one means that the step gives out energy. Single points in PySCF, in a triple-zeta basis with diffuse functions (quadruple zeta for CCSD(T)), on ωB97X-D3(BJ) structures, with a shared spin–orbit shift and, unless the value is vertical, zero-point energy. A member may never have been made. Each ion has the lowest form that any start reached. Other isomers weren't searched for, and may lie lower. Thresholds of attachment aren't checked against measurements."], "members": [{"member": "e⁻ + W(OMe) → W + OCH3⁻", "note": "The methods disagree on the spin of W(OMe): the sextet is lower in PBE0-D3(BJ) and r²SCAN-D4, by up to 0.33 eV. The relaxed W(OMe) is taken as the quartet in every method. The spin–orbit shift, which is only rough for a transition metal's ions, is 0.35 eV for this value. Its own record has more doubts.", "ωB97M-V": 2.66, "PBE0-D3(BJ)": 2.17, "r²SCAN-D4": 2.1, "B2GP-PLYP-D3(BJ)": 2.73, "CCSD(T)": 2.51}, {"member": "e⁻ + W(OMe)2 → W(OMe) + OCH3⁻", "note": "The methods disagree on the spin of W(OMe)2: the singlet is lower in r²SCAN-D4, by up to 0.12 eV. The relaxed W(OMe)2 is taken as the triplet in every method. The methods disagree on the spin of W(OMe): the sextet is lower in PBE0-D3(BJ) and r²SCAN-D4, by up to 0.33 eV. The relaxed W(OMe) is taken as the quartet in every method.", "ωB97M-V": 3.7, "PBE0-D3(BJ)": 3.67, "r²SCAN-D4": 3.63, "B2GP-PLYP-D3(BJ)": 3.87, "CCSD(T)": 3.65}, {"member": "e⁻ + W(OMe)3 → W(OMe)2 + OCH3⁻", "note": "The methods disagree on the spin of W(OMe)2: the singlet is lower in r²SCAN-D4, by up to 0.12 eV. The relaxed W(OMe)2 is taken as the triplet in every method.", "ωB97M-V": 2.01, "PBE0-D3(BJ)": 2.18, "r²SCAN-D4": 2.43, "B2GP-PLYP-D3(BJ)": 2.18, "CCSD(T)": 2.1}, {"member": "e⁻ + W(OMe)4 → W(OMe)3 + OCH3⁻", "ωB97M-V": 2.6, "PBE0-D3(BJ)": 2.61, "r²SCAN-D4": 2.75, "B2GP-PLYP-D3(BJ)": 2.74}], "agreement": {"margin": 0.05, "all methods": {"on_each_member's_sign": {"agree": 4, "disagree": 0}, "on_each_pair's_order": {"agree": 4, "disagree": 2}}, "PBE0-D3(BJ) against ωB97M-V": {"on_each_member's_sign": {"agree": 4, "disagree": 0}, "on_each_pair's_order": {"agree": 4, "disagree": 1, "too_close_to_tell": 1}, "mean_difference": -0.085, "mean_absolute_difference_as_percent_of_the_mean_size": 6.4, "mean_absolute_difference_in_changes_between_members_as_percent_of_their_mean_size": 39.4}, "r²SCAN-D4 against ωB97M-V": {"on_each_member's_sign": {"agree": 4, "disagree": 0}, "on_each_pair's_order": {"agree": 4, "disagree": 2}, "mean_difference": -0.015, "mean_absolute_difference_as_percent_of_the_mean_size": 10.9, "mean_absolute_difference_in_changes_between_members_as_percent_of_their_mean_size": 61.6}, "B2GP-PLYP-D3(BJ) against ωB97M-V": {"on_each_member's_sign": {"agree": 4, "disagree": 0}, "on_each_pair's_order": {"agree": 5, "disagree": 0, "too_close_to_tell": 1}, "mean_difference": 0.138, "mean_absolute_difference_as_percent_of_the_mean_size": 5.0, "mean_absolute_difference_in_changes_between_members_as_percent_of_their_mean_size": 6.4}, "CCSD(T) against ωB97M-V": {"on_each_member's_sign": {"agree": 3, "disagree": 0}, "on_each_pair's_order": {"agree": 3, "disagree": 0}, "mean_difference": -0.0367, "mean_absolute_difference_as_percent_of_the_mean_size": 3.5, "mean_absolute_difference_in_changes_between_members_as_percent_of_their_mean_size": 14.2}}}, {"quantity": "the threshold at 0 K of dissociative ionisation, in eV", "methods_and_checks": ["A threshold is the least energy that an electron has to bring for the parts at rest, with no barrier or resonance calculated, and a negative one means that the step gives out energy. Single points in PySCF, in a triple-zeta basis with diffuse functions (quadruple zeta for CCSD(T)), on ωB97X-D3(BJ) structures, with a shared spin–orbit shift and, unless the value is vertical, zero-point energy. A member may never have been made. Each ion has the lowest form that any start reached. Other isomers weren't searched for, and may lie lower. The check that follows covers only the members that are marked as within it. On 16 measured thresholds of dissociative ionisation (of halomethanes, three hydrides and three carbonyls), ωB97M-V is off by a mean of 0.25 eV (2.1%), which passes the limit of 3% that was set beforehand, as do its trends."], "members": [{"member": "e⁻ + W(OMe) → W⁺ + OCH3 + 2 e⁻", "note": "The methods disagree on the spin of W(OMe): the sextet is lower in PBE0-D3(BJ) and r²SCAN-D4, by up to 0.33 eV. The relaxed W(OMe) is taken as the quartet in every method.", "ωB97M-V": 11.69, "PBE0-D3(BJ)": 11.36, "r²SCAN-D4": 11.41, "B2GP-PLYP-D3(BJ)": 11.76, "CCSD(T)": 11.69}, {"member": "e⁻ + W(OMe)2 → W(OMe)⁺ + OCH3 + 2 e⁻", "note": "The methods disagree on the spin of W(OMe)2: the singlet is lower in r²SCAN-D4, by up to 0.12 eV. The relaxed W(OMe)2 is taken as the triplet in every method.", "ωB97M-V": 12.35, "PBE0-D3(BJ)": 11.86, "r²SCAN-D4": 11.69, "B2GP-PLYP-D3(BJ)": 12.37, "CCSD(T)": 12.3}, {"member": "e⁻ + W(OMe)3 → W(OMe)2⁺ + OCH3 + 2 e⁻", "ωB97M-V": 10.24, "PBE0-D3(BJ)": 9.9, "r²SCAN-D4": 9.94, "B2GP-PLYP-D3(BJ)": 10.19, "CCSD(T)": 10.16}, {"member": "e⁻ + W(OMe)4 → W(OMe)3⁺ + OCH3 + 2 e⁻", "ωB97M-V": 9.47, "PBE0-D3(BJ)": 9.39, "r²SCAN-D4": 9.51, "B2GP-PLYP-D3(BJ)": 9.49}], "agreement": {"margin": 0.05, "all methods": {"on_each_member's_sign": {"agree": 4, "disagree": 0}, "on_each_pair's_order": {"agree": 6, "disagree": 0}}, "PBE0-D3(BJ) against ωB97M-V": {"on_each_member's_sign": {"agree": 4, "disagree": 0}, "on_each_pair's_order": {"agree": 6, "disagree": 0}, "mean_difference": -0.31, "mean_absolute_difference_as_percent_of_the_mean_size": 2.8, "mean_absolute_difference_in_changes_between_members_as_percent_of_their_mean_size": 12.3}, "r²SCAN-D4 against ωB97M-V": {"on_each_member's_sign": {"agree": 4, "disagree": 0}, "on_each_pair's_order": {"agree": 6, "disagree": 0}, "mean_difference": -0.3, "mean_absolute_difference_as_percent_of_the_mean_size": 2.9, "mean_absolute_difference_in_changes_between_members_as_percent_of_their_mean_size": 21.0}, "B2GP-PLYP-D3(BJ) against ωB97M-V": {"on_each_member's_sign": {"agree": 4, "disagree": 0}, "on_each_pair's_order": {"agree": 6, "disagree": 0}, "mean_difference": 0.015, "mean_absolute_difference_as_percent_of_the_mean_size": 0.4, "mean_absolute_difference_in_changes_between_members_as_percent_of_their_mean_size": 3.6}, "CCSD(T) against ωB97M-V": {"on_each_member's_sign": {"agree": 3, "disagree": 0}, "on_each_pair's_order": {"agree": 3, "disagree": 0}, "mean_difference": -0.0433, "mean_absolute_difference_as_percent_of_the_mean_size": 0.4, "mean_absolute_difference_in_changes_between_members_as_percent_of_their_mean_size": 3.8}}}, {"quantity": "the threshold at 0 K of dissociative attachment, with the electron on what remains, in eV", "methods_and_checks": ["A threshold is the least energy that an electron has to bring for the parts at rest, with no barrier or resonance calculated, and a negative one means that the step gives out energy. Single points in PySCF, in a triple-zeta basis with diffuse functions (quadruple zeta for CCSD(T)), on ωB97X-D3(BJ) structures, with a shared spin–orbit shift and, unless the value is vertical, zero-point energy. A member may never have been made. Each ion has the lowest form that any start reached. Other isomers weren't searched for, and may lie lower. Thresholds of attachment aren't checked against measurements."], "members": [{"member": "e⁻ + W(OMe) → W⁻ + OCH3", "note": "The methods disagree on the spin of W(OMe): the sextet is lower in PBE0-D3(BJ) and r²SCAN-D4, by up to 0.33 eV. The relaxed W(OMe) is taken as the quartet in every method. The spin–orbit shift, which is only rough for a transition metal's ions, is 0.33 eV for this value.", "ωB97M-V": 3.06, "PBE0-D3(BJ)": 2.79, "r²SCAN-D4": 2.8, "B2GP-PLYP-D3(BJ)": 3.22, "CCSD(T)": 2.95}, {"member": "e⁻ + W(OMe)2 → W(OMe)⁻ + OCH3", "note": "The methods disagree on the spin of W(OMe)2: the singlet is lower in r²SCAN-D4, by up to 0.12 eV. The relaxed W(OMe)2 is taken as the triplet in every method.", "ωB97M-V": 4.42, "PBE0-D3(BJ)": 4.22, "r²SCAN-D4": 4.12, "B2GP-PLYP-D3(BJ)": 4.72, "CCSD(T)": 4.39}, {"member": "e⁻ + W(OMe)3 → W(OMe)2⁻ + OCH3", "ωB97M-V": 3.49, "PBE0-D3(BJ)": 3.49, "r²SCAN-D4": 3.71, "B2GP-PLYP-D3(BJ)": 3.79, "CCSD(T)": 3.57}, {"member": "e⁻ + W(OMe)4 → W(OMe)3⁻ + OCH3", "note": "In the reference determinant of B2GP-PLYP-D3(BJ), W(OMe)3⁻ is a mixture of spins (⟨S²⟩ is 2.17, against 2.00 for a pure triplet), which makes B2GP-PLYP-D3(BJ) less sure.", "ωB97M-V": 3.83, "PBE0-D3(BJ)": 3.7, "r²SCAN-D4": 3.86}]}]}